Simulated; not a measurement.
{"material": "amorphous Sc₀.₉Ti₀.₁O₁.₅₅ on 4H-SiC", "family": "amorphous insulators on GaN and silicon carbide", "design": {"channel": "4H-SiC", "host": "Sc", "guest": "Ti", "share": 0.1, "nitrogen": 0}, "what": "one periodic stack of amorphous Sc₀.₉Ti₀.₁O₁.₅₅ and 4H-SiC(0001), with two interfaces", "formula": "Sc36Ti4C120H24O74Si120", "method": "Quenched from the melt with the learned potential PET-MAD, and partly relaxed in r²SCAN with the channel's inner planes held. The barriers use this stack's line-up, HSE06 edges for the channel, and dielectric-dependent PBE0 edges for the vibrating glass. The channel is two mirrored halves, whose backs are capped with hydrogen and face each other across a gap.", "check_against_measurements": {"summary": "Barriers for holes were compared with 18 photoemission values from three groups, mostly of simple oxides on GaN. A change of insulator within one group's values was 0.63 eV off, against 1.03 eV for predicting no change, but among the metal oxides alone it was hardly better than predicting no change. Barriers for electrons failed the same check (1.6 eV off, no better than no change), and oxynitrides, the interface's own dipole and the other properties are unchecked.", "properties": {"barrier for holes": {"bar": "missed, with an error in a change of 0.63 eV, where 0.5 was allowed and predicting no change gives 1.03", "least_change_taken_as_resolved": "0.65 eV"}}, "failed": {"barrier for electrons": "an error in a change of 1.63 eV, against a bar of 0.50 and 1.60 for predicting no change"}}, "known_limit": "Against 12 measured cases on GaN and SiC, ten of this method's conduction edges were within about 0.8 eV, as often high as low. MgO's was about 3 eV too low, and that of an oxide of Al and Ti 1.5 eV too high. So a change in the barrier for electrons between insulators was no better than predicting none.", "caveats": ["By our own rule, a cell is partly crystallised if its cations' strongest Bragg peak is over half a perfect crystal's. Glassy ones have 0.15 to 0.4 of it, and some lie between.", "The hybrid's gaps of these glasses can miss those of real films by about 2 eV either way. Silica's is 9.9 eV against a measured 8.9 (Afanas'ev and Stesmans, 2000), and MgO's barriers on GaN are 2.3 eV for holes and 0.1 for electrons, against a measured 1.2 and 2.8 (Supardan and colleagues, 2019)."], "quench_ps": 13.8, "partly_crystallised": false, "strongest_bragg_peak_of_the_cations": 0.227, "barriers_ev": {"electrons": 1.074, "holes": 1.662}, "r2scan_gap_at_one_k_point_ev": 2.105, "largest_force_left_ev_angstrom": 0.087, "structure_from_learned_potential": {"lattice_angstrom": [[9.228, 5.328, 0.0], [-9.228, 5.328, 0.0], [0.0, 0.0, 46.113]], "sites_fractional": [["Si", 0.0002, 0.5013, 0.5953], ["Si", 0.1687, 0.8353, 0.5955], ["Si", 0.9993, 0.0002, 0.5945], ["Si", 0.1633, 0.3338, 0.5954], ["Si", 0.3325, 0.6689, 0.5942], ["Si", 0.3299, 0.1668, 0.5953], ["Si", 0.4986, 0.4995, 0.5945], ["Si", 0.6654, 0.8317, 0.593], ["Si", 0.496, 0.9983, 0.5926], ["Si", 0.6643, 0.3289, 0.5948], ["Si", 0.8301, 0.6642, 0.5949], ["Si", 0.8311, 0.1653, 0.5942], ["C", 0.1667, 0.6688, 0.5809], ["C", 0.3309, 0.0017, 0.5804], ["C", 0.1646, 0.1678, 0.5812], ["C", 0.3312, 0.4999, 0.5815], ["C", 0.4989, 0.8325, 0.58], ["C", 0.4985, 0.3323, 0.5815], ["C", 0.6646, 0.6646, 0.5802], ["C", 0.833, 0.9997, 0.5808], ["C", 0.6653, 0.165, 0.5805], ["C", 0.831, 0.4978, 0.5816], ["C", 0.9995, 0.8325, 0.5819], ["C", 0.998, 0.3326, 0.5812], ["Si", 0.1666, 0.6673, 0.54], ["Si", 0.3325, 0.0004, 0.5397], ["Si", 0.1663, 0.167, 0.54], ["Si", 0.3327, 0.4998, 0.54], ["Si", 0.4995, 0.8329, 0.5393], ["Si", 0.4998, 0.3331, 0.5401], ["Si", 0.6662, 0.6659, 0.5395], ["Si", 0.8336, 0.0002, 0.5397], ["Si", 0.6667, 0.1668, 0.5396], ["Si", 0.8328, 0.4995, 0.5402], ["Si", 0.0001, 0.8331, 0.5402], ["Si", 0.9998, 0.3332, 0.54], ["C", 0.1667, 0.5, 0.5262], ["C", 0.3333, 0.8333, 0.5262], ["C", 0.1667, 1.0, 0.5262], ["C", 0.3333, 0.3333, 0.5262], ["C", 0.5, 0.6667, 0.5262], ["C", 0.5, 0.1667, 0.5262], ["C", 0.6667, 0.5, 0.5262], ["C", 0.8333, 0.8333, 0.5262], ["C", 0.6667, 1.0, 0.5262], ["C", 0.8333, 0.3333, 0.5262], ["C", 0.0, 0.6667, 0.5262], ["C", 0.0, 0.1667, 0.5262], ["Si", 0.1667, 0.5, 0.4851], ["Si", 0.3333, 0.8333, 0.4851], ["Si", 0.1667, 1.0, 0.4851], ["Si", 0.3333, 0.3333, 0.4851], ["Si", 0.5, 0.6667, 0.4851], ["Si", 0.5, 0.1667, 0.4851], ["Si", 0.6667, 0.5, 0.4851], ["Si", 0.8333, 0.8333, 0.4851], ["Si", 0.6667, 1.0, 0.4851], ["Si", 0.8333, 0.3333, 0.4851], ["Si", 0.0, 0.6667, 0.4851], ["Si", 0.0, 0.1667, 0.4851], ["C", 0.1667, 0.6667, 0.4714], ["C", 0.3333, 0.0, 0.4714], ["C", 0.1667, 0.1667, 0.4714], ["C", 0.3333, 0.5, 0.4714], ["C", 0.5, 0.8333, 0.4714], ["C", 0.5, 0.3333, 0.4714], ["C", 0.6667, 0.6667, 0.4714], ["C", 0.8333, 0.0, 0.4714], ["C", 0.6667, 0.1667, 0.4714], ["C", 0.8333, 0.5, 0.4714], ["C", 0.0, 0.8333, 0.4714], ["C", 0.0, 0.3333, 0.4714], ["Si", 0.1667, 0.6667, 0.4305], ["Si", 0.3333, 0.0, 0.4305], ["Si", 0.1667, 0.1667, 0.4305], ["Si", 0.3333, 0.5, 0.4305], ["Si", 0.5, 0.8333, 0.4305], ["Si", 0.5, 0.3333, 0.4305], ["Si", 0.6667, 0.6667, 0.4305], ["Si", 0.8333, 0.0, 0.4305], ["Si", 0.6667, 0.1667, 0.4305], ["Si", 0.8333, 0.5, 0.4305], ["Si", 0.0, 0.8333, 0.4305], ["Si", 0.0, 0.3333, 0.4305], ["C", 1.0, 0.5, 0.4169], ["C", 0.1667, 0.8333, 0.4169], ["C", 0.0, 0.0, 0.4169], ["C", 0.1667, 0.3333, 0.4169], ["C", 0.3333, 0.6667, 0.4169], ["C", 0.3333, 0.1667, 0.4169], ["C", 0.5, 0.5, 0.4169], ["C", 0.6667, 0.8333, 0.4169], ["C", 0.5, 1.0, 0.4169], ["C", 0.6667, 0.3333, 0.4169], ["C", 0.8333, 0.6667, 0.4169], ["C", 0.8333, 0.1667, 0.4169], ["Si", 1.0, 0.5, 0.3759], ["Si", 0.1667, 0.8333, 0.3759], ["Si", 0.0, 0.0, 0.3759], ["Si", 0.1667, 0.3333, 0.3759], ["Si", 0.3333, 0.6667, 0.3759], ["Si", 0.3333, 0.1667, 0.3759], ["Si", 0.5, 0.5, 0.3759], ["Si", 0.6667, 0.8333, 0.3759], ["Si", 0.5, 1.0, 0.3759], ["Si", 0.6667, 0.3333, 0.3759], ["Si", 0.8333, 0.6667, 0.3759], ["Si", 0.8333, 0.1667, 0.3759], ["C", 0.1667, 0.6667, 0.3622], ["C", 0.3333, 0.0, 0.3622], ["C", 0.1667, 0.1667, 0.3622], ["C", 0.3333, 0.5, 0.3622], ["C", 0.5, 0.8333, 0.3622], ["C", 0.5, 0.3333, 0.3622], ["C", 0.6667, 0.6667, 0.3622], ["C", 0.8333, 0.0, 0.3622], ["C", 0.6667, 0.1667, 0.3622], ["C", 0.8333, 0.5, 0.3622], ["C", 0.0, 0.8333, 0.3622], ["C", 0.0, 0.3333, 0.3622], ["H", 0.1667, 0.6667, 0.339], ["H", 0.3333, 0.0, 0.339], ["H", 0.1667, 0.1667, 0.339], ["H", 0.3333, 0.5, 0.339], ["H", 0.5, 0.8333, 0.339], ["H", 0.5, 0.3333, 0.339], ["H", 0.6667, 0.6667, 0.339], ["H", 0.8333, 0.0, 0.339], ["H", 0.6667, 0.1667, 0.339], ["H", 0.8333, 0.5, 0.339], ["H", 0.0, 0.8333, 0.339], ["H", 0.0, 0.3333, 0.339], ["Si", 0.0016, 0.4976, 0.9996], ["Si", 0.1669, 0.8296, 0.9964], ["Si", 0.001, 0.9987, 0.9999], ["Si", 0.1659, 0.336, 0.0006], ["Si", 0.3338, 0.6681, 0.9995], ["Si", 0.3325, 0.1658, 0.0075], ["Si", 0.4952, 0.5021, 0.0], ["Si", 0.6686, 0.8309, 0.9978], ["Si", 0.5002, 0.9997, 0.9997], ["Si", 0.6681, 0.3328, 0.9982], ["Si", 0.8284, 0.6636, 0.9979], ["Si", 0.8293, 0.1636, 0.0012], ["C", 0.1663, 0.6661, 0.013], ["C", 0.3313, 0.9974, 0.013], ["C", 0.1667, 0.1681, 0.0139], ["C", 0.3312, 0.501, 0.0143], ["C", 0.5021, 0.8341, 0.0127], ["C", 0.5008, 0.3346, 0.0124], ["C", 0.6652, 0.6644, 0.0133], ["C", 0.8333, 0.9978, 0.0133], ["C", 0.6636, 0.1666, 0.0138], ["C", 0.833, 0.4993, 0.0122], ["C", 0.9993, 0.8293, 0.0117], ["C", 0.9979, 0.3308, 0.0141], ["Si", 0.1662, 0.6666, 0.054], ["Si", 0.3326, 0.9984, 0.055], ["Si", 0.1661, 0.1669, 0.0555], ["Si", 0.333, 0.5011, 0.0548], ["Si", 0.501, 0.8335, 0.054], ["Si", 0.5012, 0.3344, 0.055], ["Si", 0.6668, 0.667, 0.0542], ["Si", 0.8326, 0.9988, 0.0543], ["Si", 0.6663, 0.1668, 0.0546], ["Si", 0.8336, 0.5002, 0.0539], ["Si", 0.9993, 0.8314, 0.0536], ["Si", 0.9997, 0.3334, 0.0548], ["C", 0.1667, 0.5, 0.0681], ["C", 0.3333, 0.8333, 0.0681], ["C", 0.1667, 1.0, 0.0681], ["C", 0.3333, 0.3333, 0.0681], ["C", 0.5, 0.6667, 0.0681], ["C", 0.5, 0.1667, 0.0681], ["C", 0.6667, 0.5, 0.0681], ["C", 0.8333, 0.8333, 0.0681], ["C", 0.6667, 1.0, 0.0681], ["C", 0.8333, 0.3333, 0.0681], ["C", 0.0, 0.6667, 0.0681], ["C", 0.0, 0.1667, 0.0681], ["Si", 0.1667, 0.5, 0.1092], ["Si", 0.3333, 0.8333, 0.1092], ["Si", 0.1667, 1.0, 0.1092], ["Si", 0.3333, 0.3333, 0.1092], ["Si", 0.5, 0.6667, 0.1092], ["Si", 0.5, 0.1667, 0.1092], ["Si", 0.6667, 0.5, 0.1092], ["Si", 0.8333, 0.8333, 0.1092], ["Si", 0.6667, 1.0, 0.1092], ["Si", 0.8333, 0.3333, 0.1092], ["Si", 0.0, 0.6667, 0.1092], ["Si", 0.0, 0.1667, 0.1092], ["C", 0.1667, 0.6667, 0.1229], ["C", 0.3333, 0.0, 0.1229], ["C", 0.1667, 0.1667, 0.1229], ["C", 0.3333, 0.5, 0.1229], ["C", 0.5, 0.8333, 0.1229], ["C", 0.5, 0.3333, 0.1229], ["C", 0.6667, 0.6667, 0.1229], ["C", 0.8333, 0.0, 0.1229], ["C", 0.6667, 0.1667, 0.1229], ["C", 0.8333, 0.5, 0.1229], ["C", 0.0, 0.8333, 0.1229], ["C", 0.0, 0.3333, 0.1229], ["Si", 0.1667, 0.6667, 0.1638], ["Si", 0.3333, 0.0, 0.1638], ["Si", 0.1667, 0.1667, 0.1638], ["Si", 0.3333, 0.5, 0.1638], ["Si", 0.5, 0.8333, 0.1638], ["Si", 0.5, 0.3333, 0.1638], ["Si", 0.6667, 0.6667, 0.1638], ["Si", 0.8333, 0.0, 0.1638], ["Si", 0.6667, 0.1667, 0.1638], ["Si", 0.8333, 0.5, 0.1638], ["Si", 0.0, 0.8333, 0.1638], ["Si", 0.0, 0.3333, 0.1638], ["C", 1.0, 0.5, 0.1773], ["C", 0.1667, 0.8333, 0.1773], ["C", 0.0, 0.0, 0.1773], ["C", 0.1667, 0.3333, 0.1773], ["C", 0.3333, 0.6667, 0.1773], ["C", 0.3333, 0.1667, 0.1773], ["C", 0.5, 0.5, 0.1773], ["C", 0.6667, 0.8333, 0.1773], ["C", 0.5, 1.0, 0.1773], ["C", 0.6667, 0.3333, 0.1773], ["C", 0.8333, 0.6667, 0.1773], ["C", 0.8333, 0.1667, 0.1773], ["Si", 1.0, 0.5, 0.2184], ["Si", 0.1667, 0.8333, 0.2184], ["Si", 0.0, 0.0, 0.2184], ["Si", 0.1667, 0.3333, 0.2184], ["Si", 0.3333, 0.6667, 0.2184], ["Si", 0.3333, 0.1667, 0.2184], ["Si", 0.5, 0.5, 0.2184], ["Si", 0.6667, 0.8333, 0.2184], ["Si", 0.5, 1.0, 0.2184], ["Si", 0.6667, 0.3333, 0.2184], ["Si", 0.8333, 0.6667, 0.2184], ["Si", 0.8333, 0.1667, 0.2184], ["C", 0.1667, 0.6667, 0.2321], ["C", 0.3333, 0.0, 0.2321], ["C", 0.1667, 0.1667, 0.2321], ["C", 0.3333, 0.5, 0.2321], ["C", 0.5, 0.8333, 0.2321], ["C", 0.5, 0.3333, 0.2321], ["C", 0.6667, 0.6667, 0.2321], ["C", 0.8333, 0.0, 0.2321], ["C", 0.6667, 0.1667, 0.2321], ["C", 0.8333, 0.5, 0.2321], ["C", 0.0, 0.8333, 0.2321], ["C", 0.0, 0.3333, 0.2321], ["H", 0.1667, 0.6667, 0.2553], ["H", 0.3333, 0.0, 0.2553], ["H", 0.1667, 0.1667, 0.2553], ["H", 0.3333, 0.5, 0.2553], ["H", 0.5, 0.8333, 0.2553], ["H", 0.5, 0.3333, 0.2553], ["H", 0.6667, 0.6667, 0.2553], ["H", 0.8333, 0.0, 0.2553], ["H", 0.6667, 0.1667, 0.2553], ["H", 0.8333, 0.5, 0.2553], ["H", 0.0, 0.8333, 0.2553], ["H", 0.0, 0.3333, 0.2553], ["O", 0.8956, 0.8155, 0.7426], ["Sc", 0.6292, 0.6433, 0.9353], ["Ti", 0.1708, 0.3382, 0.8163], ["O", 0.2182, 0.704, 0.6806], ["Sc", 0.3154, 0.5044, 0.9368], ["O", 0.065, 0.9795, 0.8943], ["O", 0.4796, 0.5024, 0.9651], ["Sc", 0.0519, 0.1648, 0.8848], ["O", 0.6658, 0.8238, 0.6285], ["O", 0.149, 0.1597, 0.6799], ["O", 0.1739, 0.3074, 0.8546], ["O", 0.0015, 0.3488, 0.6826], ["Sc", 0.697, 0.7775, 0.7562], ["O", 0.3375, 0.6712, 0.964], ["Sc", 0.3926, 0.8242, 0.8658], ["O", 0.6841, 0.1672, 0.6963], ["O", 0.6565, 0.5668, 0.7383], ["Sc", 0.1997, 0.532, 0.7568], ["O", 0.2508, 0.7396, 0.7674], ["O", 0.014, 0.5078, 0.6298], ["O", 0.1769, 0.9838, 0.7314], ["O", 0.1636, 0.3415, 0.9654], ["Sc", 0.968, 0.8084, 0.8126], ["Sc", 0.7132, 0.949, 0.8906], ["O", 0.2833, 0.2871, 0.7963], ["O", 0.4626, 0.5146, 0.9087], ["Ti", 0.6277, 0.9538, 0.7132], ["Sc", 0.3275, 0.3286, 0.6595], ["O", 0.6574, 0.3129, 0.6309], ["O", 0.0598, 0.1468, 0.7497], ["O", 0.8686, 0.09, 0.8632], ["Sc", 0.9856, 0.289, 0.938], ["O", 0.7803, 0.9952, 0.7391], ["O", 0.6556, 0.5612, 0.7943], ["O", 0.6922, 0.0633, 0.7914], ["O", 0.9831, 0.8461, 0.6832], ["Sc", 0.1782, 0.6854, 0.8162], ["O", 0.4315, 0.25, 0.754], ["O", 0.7467, 0.7938, 0.9064], ["O", 0.952, 0.5999, 0.7335], ["O", 0.188, 0.8525, 0.6312], ["Sc", 0.6612, 0.1546, 0.9382], ["O", 0.2724, 0.8783, 0.8948], ["O", 0.0, 0.3738, 0.7464], ["O", 0.8087, 0.8555, 0.8112], ["O", 0.4961, 0.4975, 0.6306], ["O", 0.96, 0.6818, 0.9095], ["Sc", 0.9819, 0.1787, 0.6611], ["Sc", 0.6488, 0.1334, 0.6538], ["O", 0.8063, 0.4891, 0.6853], ["Sc", 0.4893, 0.5332, 0.7113], ["O", 0.9041, 0.0861, 0.9184], ["Sc", 0.5049, 0.6922, 0.6567], ["Sc", 0.4808, 0.9036, 0.783], ["O", 0.1602, 0.3362, 0.6317], ["O", 0.7175, 0.3278, 0.7447], ["O", 0.5354, 0.749, 0.785], ["Sc", 0.6676, 0.4793, 0.6569], ["Sc", 0.1689, 0.9973, 0.6606], ["O", 0.4961, 0.0032, 0.9643], ["Sc", 0.1014, 0.7981, 0.7538], ["Sc", 0.8442, 0.6664, 0.7079], ["O", 0.002, 0.4858, 0.9638], ["Sc", 0.3535, 0.8341, 0.9338], ["O", 0.8399, 0.9998, 0.6828], ["Sc", 0.9951, 0.0042, 0.7175], ["Sc", 0.5886, 0.6879, 0.8221], ["O", 0.3159, 0.1696, 0.6308], ["Sc", 0.868, 0.5106, 0.9376], ["Sc", 0.1512, 0.5181, 0.6596], ["O", 0.833, 0.3271, 0.9188], ["O", 0.356, 0.4854, 0.7459], ["Ti", 0.3413, 0.858, 0.6601], ["O", 0.8227, 0.1588, 0.6303], ["O", 0.1712, 0.4968, 0.7994], ["O", 0.4918, 0.3636, 0.6864], ["O", 0.8162, 0.1631, 0.966], ["O", 0.9975, 0.0007, 0.6306], ["O", 0.1908, 0.8323, 0.9618], ["Sc", 0.3169, 0.5095, 0.8743], ["O", 0.6006, 0.8545, 0.852], ["O", 0.3471, 0.5165, 0.678], ["Sc", 0.2163, 0.1181, 0.7654], ["O", 0.9694, 0.645, 0.7916], ["O", 0.8121, 0.6514, 0.9615], ["O", 0.2355, 0.6319, 0.854], ["O", 0.4145, 0.5258, 0.8362], ["Sc", 0.4629, 0.4287, 0.7745], ["Sc", 0.7902, 0.5174, 0.7665], ["O", 0.8165, 0.6609, 0.6302], ["O", 0.0207, 0.0108, 0.9655], ["O", 0.6706, 0.3335, 0.9625], ["O", 0.1502, 0.3651, 0.9084], ["O", 0.6775, 0.8187, 0.9627], ["O", 0.668, 0.6618, 0.6783], ["O", 0.3571, 0.6846, 0.9064], ["O", 0.062, 0.7737, 0.8465], ["O", 0.565, 0.7597, 0.7212], ["O", 0.1346, 0.9356, 0.7889], ["Sc", 0.8303, 0.8381, 0.6557], ["O", 0.9849, 0.1945, 0.806], ["Sc", 0.8987, 0.1779, 0.7652], ["Sc", 0.5321, 0.1889, 0.725], ["Sc", 0.9275, 0.9121, 0.9301], ["O", 0.352, 0.0119, 0.6777], ["O", 0.5283, 0.8877, 0.6741], ["O", 0.4896, 0.9942, 0.6278], ["Ti", 0.087, 0.8198, 0.8854], ["Sc", 0.8769, 0.3858, 0.7125], ["O", 0.3391, 0.6786, 0.6303], ["Sc", 0.7886, 0.0247, 0.8241], ["O", 0.5147, 0.9929, 0.738], ["O", 0.5646, 0.9904, 0.9085], ["O", 0.3707, 0.8668, 0.8213]]}, "structure_after_r2scan": {"lattice_angstrom": [[9.228, 5.328, 0.0], [-9.228, 5.328, 0.0], [0.0, 0.0, 46.113]], "sites_fractional": [["Si", 0.0015, 0.5017, 0.5952], ["Si", 0.1704, 0.8357, 0.5954], ["Si", 0.0006, 0.001, 0.5944], ["Si", 0.1647, 0.3341, 0.5952], ["Si", 0.3341, 0.6691, 0.594], ["Si", 0.3313, 0.1673, 0.595], ["Si", 0.5001, 0.5001, 0.5944], ["Si", 0.667, 0.8324, 0.593], ["Si", 0.4978, 0.9987, 0.5926], ["Si", 0.6655, 0.3297, 0.5946], ["Si", 0.8319, 0.6653, 0.5947], ["Si", 0.8324, 0.166, 0.5943], ["C", 0.1679, 0.6689, 0.581], ["C", 0.3327, 0.0021, 0.5805], ["C", 0.1658, 0.1681, 0.5811], ["C", 0.3326, 0.5002, 0.5815], ["C", 0.5004, 0.8331, 0.5801], ["C", 0.4997, 0.3329, 0.5814], ["C", 0.6661, 0.6654, 0.5802], ["C", 0.8341, 0.0004, 0.5808], ["C", 0.6665, 0.1656, 0.5805], ["C", 0.8325, 0.4986, 0.5816], ["C", 0.001, 0.8333, 0.5819], ["C", 0.9991, 0.3331, 0.5812], ["Si", 0.1669, 0.6673, 0.54], ["Si", 0.3328, 0.0004, 0.5397], ["Si", 0.1663, 0.1669, 0.54], ["Si", 0.3329, 0.4998, 0.5401], ["Si", 0.4998, 0.8329, 0.5394], ["Si", 0.4999, 0.3331, 0.5401], ["Si", 0.6664, 0.666, 0.5396], ["Si", 0.8337, 0.0003, 0.5397], ["Si", 0.6669, 0.1667, 0.5396], ["Si", 0.8331, 0.4996, 0.5402], ["Si", 0.0004, 0.8332, 0.5403], ["Si", 0.9999, 0.3331, 0.5401], ["C", 0.1667, 0.5, 0.5262], ["C", 0.3333, 0.8333, 0.5262], ["C", 0.1667, 1.0, 0.5262], ["C", 0.3333, 0.3333, 0.5262], ["C", 0.5, 0.6667, 0.5262], ["C", 0.5, 0.1667, 0.5262], ["C", 0.6667, 0.5, 0.5262], ["C", 0.8333, 0.8333, 0.5262], ["C", 0.6667, 1.0, 0.5262], ["C", 0.8333, 0.3333, 0.5262], ["C", 0.0, 0.6667, 0.5262], ["C", 0.0, 0.1667, 0.5262], ["Si", 0.1667, 0.5, 0.4851], ["Si", 0.3333, 0.8333, 0.4851], ["Si", 0.1667, 1.0, 0.4851], ["Si", 0.3333, 0.3333, 0.4851], ["Si", 0.5, 0.6667, 0.4851], ["Si", 0.5, 0.1667, 0.4851], ["Si", 0.6667, 0.5, 0.4851], ["Si", 0.8333, 0.8333, 0.4851], ["Si", 0.6667, 1.0, 0.4851], ["Si", 0.8333, 0.3333, 0.4851], ["Si", 0.0, 0.6667, 0.4851], ["Si", 0.0, 0.1667, 0.4851], ["C", 0.1667, 0.6667, 0.4714], ["C", 0.3333, 0.0, 0.4714], ["C", 0.1667, 0.1667, 0.4714], ["C", 0.3333, 0.5, 0.4714], ["C", 0.5, 0.8333, 0.4714], ["C", 0.5, 0.3333, 0.4714], ["C", 0.6667, 0.6667, 0.4714], ["C", 0.8333, 0.0, 0.4714], ["C", 0.6667, 0.1667, 0.4714], ["C", 0.8333, 0.5, 0.4714], ["C", 0.0, 0.8333, 0.4714], ["C", 0.0, 0.3333, 0.4714], ["Si", 0.1667, 0.6667, 0.4305], ["Si", 0.3333, 0.0, 0.4305], ["Si", 0.1667, 0.1667, 0.4305], ["Si", 0.3333, 0.5, 0.4305], ["Si", 0.5, 0.8333, 0.4305], ["Si", 0.5, 0.3333, 0.4305], ["Si", 0.6667, 0.6667, 0.4305], ["Si", 0.8333, 0.0, 0.4305], ["Si", 0.6667, 0.1667, 0.4305], ["Si", 0.8333, 0.5, 0.4305], ["Si", 0.0, 0.8333, 0.4305], ["Si", 0.0, 0.3333, 0.4305], ["C", 1.0, 0.5, 0.4169], ["C", 0.1667, 0.8333, 0.4169], ["C", 0.0, 0.0, 0.4169], ["C", 0.1667, 0.3333, 0.4169], ["C", 0.3333, 0.6667, 0.4169], ["C", 0.3333, 0.1667, 0.4169], ["C", 0.5, 0.5, 0.4169], ["C", 0.6667, 0.8333, 0.4169], ["C", 0.5, 1.0, 0.4169], ["C", 0.6667, 0.3333, 0.4169], ["C", 0.8333, 0.6667, 0.4169], ["C", 0.8333, 0.1667, 0.4169], ["Si", 1.0, 0.5, 0.3759], ["Si", 0.1667, 0.8333, 0.3759], ["Si", 0.0, 0.0, 0.3759], ["Si", 0.1667, 0.3333, 0.3759], ["Si", 0.3333, 0.6667, 0.3759], ["Si", 0.3333, 0.1667, 0.3759], ["Si", 0.5, 0.5, 0.3759], ["Si", 0.6667, 0.8333, 0.3759], ["Si", 0.5, 1.0, 0.3759], ["Si", 0.6667, 0.3333, 0.3759], ["Si", 0.8333, 0.6667, 0.3759], ["Si", 0.8333, 0.1667, 0.3759], ["C", 0.1667, 0.6667, 0.3622], ["C", 0.3333, 0.0, 0.3622], ["C", 0.1667, 0.1667, 0.3622], ["C", 0.3333, 0.5, 0.3622], ["C", 0.5, 0.8333, 0.3622], ["C", 0.5, 0.3333, 0.3622], ["C", 0.6667, 0.6667, 0.3622], ["C", 0.8333, 0.0, 0.3622], ["C", 0.6667, 0.1667, 0.3622], ["C", 0.8333, 0.5, 0.3622], ["C", 0.0, 0.8333, 0.3622], ["C", 0.0, 0.3333, 0.3622], ["H", 0.1667, 0.6667, 0.339], ["H", 0.3333, 0.0, 0.339], ["H", 0.1667, 0.1667, 0.339], ["H", 0.3333, 0.5, 0.339], ["H", 0.5, 0.8333, 0.339], ["H", 0.5, 0.3333, 0.339], ["H", 0.6667, 0.6667, 0.339], ["H", 0.8333, 0.0, 0.339], ["H", 0.6667, 0.1667, 0.339], ["H", 0.8333, 0.5, 0.339], ["H", 0.0, 0.8333, 0.339], ["H", 0.0, 0.3333, 0.339], ["Si", 0.0031, 0.499, 0.9998], ["Si", 0.169, 0.831, 0.9966], ["Si", 0.0014, 0.9976, 0.9996], ["Si", 0.1672, 0.3361, 0.0007], ["Si", 0.3335, 0.6679, 1.0], ["Si", 0.3329, 0.1661, 0.0071], ["Si", 0.4967, 0.502, 0.0003], ["Si", 0.6657, 0.8309, 0.9984], ["Si", 0.5017, 0.0012, 0.9998], ["Si", 0.6701, 0.3344, 0.9983], ["Si", 0.8308, 0.6656, 0.9982], ["Si", 0.8314, 0.164, 0.0006], ["C", 0.167, 0.6668, 0.0133], ["C", 0.3328, 0.9987, 0.0131], ["C", 0.1667, 0.1676, 0.0139], ["C", 0.3324, 0.501, 0.0144], ["C", 0.5008, 0.8347, 0.0132], ["C", 0.5017, 0.3345, 0.0125], ["C", 0.6665, 0.6654, 0.0134], ["C", 0.8336, 0.998, 0.013], ["C", 0.666, 0.1676, 0.0136], ["C", 0.8345, 0.5007, 0.0124], ["C", 0.0008, 0.8301, 0.0121], ["C", 0.9989, 0.3314, 0.0139], ["Si", 0.1662, 0.6666, 0.054], ["Si", 0.3327, 0.9987, 0.0549], ["Si", 0.166, 0.1668, 0.0553], ["Si", 0.333, 0.5009, 0.0547], ["Si", 0.5007, 0.8336, 0.0541], ["Si", 0.5011, 0.334, 0.0549], ["Si", 0.667, 0.6671, 0.0542], ["Si", 0.8328, 0.9988, 0.054], ["Si", 0.6668, 0.1669, 0.0544], ["Si", 0.8339, 0.5003, 0.0538], ["Si", 0.9996, 0.8314, 0.0535], ["Si", 0.9998, 0.3334, 0.0546], ["C", 0.1667, 0.5, 0.0681], ["C", 0.3333, 0.8333, 0.0681], ["C", 0.1667, 1.0, 0.0681], ["C", 0.3333, 0.3333, 0.0681], ["C", 0.5, 0.6667, 0.0681], ["C", 0.5, 0.1667, 0.0681], ["C", 0.6667, 0.5, 0.0681], ["C", 0.8333, 0.8333, 0.0681], ["C", 0.6667, 1.0, 0.0681], ["C", 0.8333, 0.3333, 0.0681], ["C", 0.0, 0.6667, 0.0681], ["C", 0.0, 0.1667, 0.0681], ["Si", 0.1667, 0.5, 0.1092], ["Si", 0.3333, 0.8333, 0.1092], ["Si", 0.1667, 1.0, 0.1092], ["Si", 0.3333, 0.3333, 0.1092], ["Si", 0.5, 0.6667, 0.1092], ["Si", 0.5, 0.1667, 0.1092], ["Si", 0.6667, 0.5, 0.1092], ["Si", 0.8333, 0.8333, 0.1092], ["Si", 0.6667, 1.0, 0.1092], ["Si", 0.8333, 0.3333, 0.1092], ["Si", 0.0, 0.6667, 0.1092], ["Si", 0.0, 0.1667, 0.1092], ["C", 0.1667, 0.6667, 0.1229], ["C", 0.3333, 0.0, 0.1229], ["C", 0.1667, 0.1667, 0.1229], ["C", 0.3333, 0.5, 0.1229], ["C", 0.5, 0.8333, 0.1229], ["C", 0.5, 0.3333, 0.1229], ["C", 0.6667, 0.6667, 0.1229], ["C", 0.8333, 0.0, 0.1229], ["C", 0.6667, 0.1667, 0.1229], ["C", 0.8333, 0.5, 0.1229], ["C", 0.0, 0.8333, 0.1229], ["C", 0.0, 0.3333, 0.1229], ["Si", 0.1667, 0.6667, 0.1638], ["Si", 0.3333, 0.0, 0.1638], ["Si", 0.1667, 0.1667, 0.1638], ["Si", 0.3333, 0.5, 0.1638], ["Si", 0.5, 0.8333, 0.1638], ["Si", 0.5, 0.3333, 0.1638], ["Si", 0.6667, 0.6667, 0.1638], ["Si", 0.8333, 0.0, 0.1638], ["Si", 0.6667, 0.1667, 0.1638], ["Si", 0.8333, 0.5, 0.1638], ["Si", 0.0, 0.8333, 0.1638], ["Si", 0.0, 0.3333, 0.1638], ["C", 1.0, 0.5, 0.1773], ["C", 0.1667, 0.8333, 0.1773], ["C", 0.0, 0.0, 0.1773], ["C", 0.1667, 0.3333, 0.1773], ["C", 0.3333, 0.6667, 0.1773], ["C", 0.3333, 0.1667, 0.1773], ["C", 0.5, 0.5, 0.1773], ["C", 0.6667, 0.8333, 0.1773], ["C", 0.5, 1.0, 0.1773], ["C", 0.6667, 0.3333, 0.1773], ["C", 0.8333, 0.6667, 0.1773], ["C", 0.8333, 0.1667, 0.1773], ["Si", 1.0, 0.5, 0.2184], ["Si", 0.1667, 0.8333, 0.2184], ["Si", 0.0, 0.0, 0.2184], ["Si", 0.1667, 0.3333, 0.2184], ["Si", 0.3333, 0.6667, 0.2184], ["Si", 0.3333, 0.1667, 0.2184], ["Si", 0.5, 0.5, 0.2184], ["Si", 0.6667, 0.8333, 0.2184], ["Si", 0.5, 1.0, 0.2184], ["Si", 0.6667, 0.3333, 0.2184], ["Si", 0.8333, 0.6667, 0.2184], ["Si", 0.8333, 0.1667, 0.2184], ["C", 0.1667, 0.6667, 0.2321], ["C", 0.3333, 0.0, 0.2321], ["C", 0.1667, 0.1667, 0.2321], ["C", 0.3333, 0.5, 0.2321], ["C", 0.5, 0.8333, 0.2321], ["C", 0.5, 0.3333, 0.2321], ["C", 0.6667, 0.6667, 0.2321], ["C", 0.8333, 0.0, 0.2321], ["C", 0.6667, 0.1667, 0.2321], ["C", 0.8333, 0.5, 0.2321], ["C", 0.0, 0.8333, 0.2321], ["C", 0.0, 0.3333, 0.2321], ["H", 0.1667, 0.6667, 0.2553], ["H", 0.3333, 0.0, 0.2553], ["H", 0.1667, 0.1667, 0.2553], ["H", 0.3333, 0.5, 0.2553], ["H", 0.5, 0.8333, 0.2553], ["H", 0.5, 0.3333, 0.2553], ["H", 0.6667, 0.6667, 0.2553], ["H", 0.8333, 0.0, 0.2553], ["H", 0.6667, 0.1667, 0.2553], ["H", 0.8333, 0.5, 0.2553], ["H", 0.0, 0.8333, 0.2553], ["H", 0.0, 0.3333, 0.2553], ["O", 0.9098, 0.8164, 0.7428], ["Sc", 0.6394, 0.6562, 0.937], ["Ti", 0.1843, 0.3384, 0.8163], ["O", 0.2216, 0.7043, 0.6802], ["Sc", 0.3258, 0.5063, 0.9375], ["O", 0.0945, 0.9881, 0.8921], ["O", 0.4857, 0.5025, 0.9654], ["Sc", 0.0795, 0.1761, 0.8848], ["O", 0.6694, 0.8258, 0.6285], ["O", 0.1528, 0.1601, 0.6797], ["O", 0.2039, 0.3205, 0.8544], ["O", 0.0111, 0.3512, 0.6825], ["Sc", 0.7094, 0.7752, 0.7556], ["O", 0.3359, 0.6688, 0.9646], ["Sc", 0.4267, 0.8397, 0.8664], ["O", 0.695, 0.1718, 0.6959], ["O", 0.6707, 0.5685, 0.7368], ["Sc", 0.2173, 0.538, 0.7575], ["O", 0.2721, 0.7465, 0.7682], ["O", 0.0147, 0.5074, 0.6298], ["O", 0.19, 0.9886, 0.7314], ["O", 0.1671, 0.3413, 0.9655], ["Sc", 0.9914, 0.8132, 0.8127], ["Sc", 0.7448, 0.9649, 0.8927], ["O", 0.3035, 0.2946, 0.7967], ["O", 0.4781, 0.5183, 0.91], ["Ti", 0.6479, 0.957, 0.7122], ["Sc", 0.3321, 0.3301, 0.6593], ["O", 0.6594, 0.3149, 0.6306], ["O", 0.0748, 0.151, 0.75], ["O", 0.8954, 0.1093, 0.8644], ["Sc", 0.9948, 0.2883, 0.9372], ["O", 0.7967, 0.9976, 0.7394], ["O", 0.6802, 0.5805, 0.7921], ["O", 0.716, 0.073, 0.7923], ["O", 0.9887, 0.8509, 0.683], ["Sc", 0.2104, 0.698, 0.817], ["O", 0.4492, 0.2552, 0.754], ["O", 0.7708, 0.803, 0.9085], ["O", 0.9688, 0.6053, 0.7326], ["O", 0.1906, 0.8522, 0.6311], ["Sc", 0.6678, 0.1629, 0.9384], ["O", 0.2973, 0.8856, 0.8951], ["O", 0.0171, 0.3802, 0.747], ["O", 0.8393, 0.8673, 0.8161], ["O", 0.4994, 0.4992, 0.6305], ["O", 0.986, 0.7048, 0.911], ["Sc", 0.9855, 0.1797, 0.6608], ["Sc", 0.6516, 0.139, 0.6535], ["O", 0.8118, 0.4891, 0.6854], ["Sc", 0.5003, 0.5347, 0.7106], ["O", 0.9353, 0.0916, 0.9185], ["Sc", 0.5087, 0.6921, 0.6563], ["Sc", 0.5066, 0.9151, 0.7831], ["O", 0.163, 0.3371, 0.6316], ["O", 0.7372, 0.3326, 0.7455], ["O", 0.563, 0.7635, 0.786], ["Sc", 0.6747, 0.4829, 0.6565], ["Sc", 0.1743, 0.9986, 0.6598], ["O", 0.5015, 0.0079, 0.9643], ["Sc", 0.1205, 0.8031, 0.7537], ["Sc", 0.8563, 0.6693, 0.7073], ["O", 0.0056, 0.4903, 0.9641], ["Sc", 0.3665, 0.8355, 0.935], ["O", 0.8402, 0.0011, 0.6832], ["Sc", 0.0077, 0.0079, 0.718], ["Sc", 0.6214, 0.7027, 0.8229], ["O", 0.3186, 0.1705, 0.6305], ["Sc", 0.8785, 0.5173, 0.9375], ["Sc", 0.1564, 0.52, 0.6586], ["O", 0.8428, 0.3333, 0.9188], ["O", 0.3755, 0.4939, 0.7468], ["Ti", 0.3471, 0.859, 0.6602], ["O", 0.8247, 0.1604, 0.6304], ["O", 0.1988, 0.5047, 0.8003], ["O", 0.4988, 0.3677, 0.6854], ["O", 0.8223, 0.1651, 0.9652], ["O", 0.9997, 0.0025, 0.6306], ["O", 0.1949, 0.8355, 0.962], ["Sc", 0.349, 0.5202, 0.8753], ["O", 0.6312, 0.8716, 0.8535], ["O", 0.3528, 0.5183, 0.6781], ["Sc", 0.2336, 0.1243, 0.7653], ["O", 0.9897, 0.652, 0.7906], ["O", 0.8191, 0.6572, 0.9616], ["O", 0.2741, 0.6462, 0.8541], ["O", 0.4693, 0.5423, 0.8416], ["Sc", 0.4819, 0.4342, 0.7744], ["Sc", 0.8115, 0.5268, 0.7659], ["O", 0.8204, 0.6637, 0.6301], ["O", 0.0225, 0.0048, 0.9654], ["O", 0.6778, 0.3392, 0.9626], ["O", 0.1658, 0.3726, 0.9085], ["O", 0.6616, 0.8172, 0.9635], ["O", 0.6744, 0.6635, 0.678], ["O", 0.3812, 0.6932, 0.9081], ["O", 0.0899, 0.7763, 0.8459], ["O", 0.5809, 0.7637, 0.721], ["O", 0.1557, 0.9423, 0.7888], ["Sc", 0.8341, 0.8401, 0.6554], ["O", 0.0022, 0.1982, 0.8062], ["Sc", 0.9125, 0.1817, 0.7656], ["Sc", 0.5521, 0.1907, 0.7261], ["Sc", 0.961, 0.9045, 0.9286], ["O", 0.3569, 0.0132, 0.6772], ["O", 0.532, 0.8858, 0.6746], ["O", 0.4946, 0.9947, 0.6279], ["Ti", 0.1151, 0.8286, 0.8845], ["Sc", 0.8924, 0.3922, 0.7125], ["O", 0.3421, 0.6781, 0.6302], ["Sc", 0.8096, 0.0338, 0.8261], ["O", 0.537, 0.9993, 0.7385], ["O", 0.5887, 0.9998, 0.9088], ["O", 0.4005, 0.8803, 0.822]]}, "definitions": "The barrier for holes is the channel's valence edge less the insulator's, and that for electrons is the insulator's conduction edge less the channel's. By our own rule, the glass's valence edge passes over one filled level for every 20 anions, which in oxides usually puts it 0.2 to 0.7 eV under the highest, and with nitrogen can put it further. Its conduction edge passes over up to as many empty levels that are spread over fewer than ten atoms.", "run_times": ["r²SCAN and HSE06 on the channel's crystal (8 atoms): 8 s on 16 vCPUs (Intel Xeon).", "melt, quench and vibrations of the glass with PET-MAD, 6 runs (107 atoms): 843 to 2,579 s each on 4 vCPUs (AMD EPYC, Intel Xeon).", "r²SCAN relaxation of the glass in the DFT code, 6 runs (107 atoms): 112 to 382 s each on 16 vCPUs (AMD EPYC, Intel Xeon).", "levels of the glass in the DFT code, once with HSE06 and twice with dielectric-dependent PBE0, 6 runs (107 atoms): 259 to 452 s each on 16 vCPUs (AMD EPYC, Intel Xeon).", "melt and quench of the insulator on the channel with PET-MAD, 10 runs (282 atoms): 855 to 9,969 s each on 16 vCPUs (AMD EPYC, Intel Xeon).", "r²SCAN relaxation of the stack in the DFT code, 10 runs (378 atoms): 198 to 500 s each on 16 vCPUs (AMD EPYC, Intel Xeon)."]}